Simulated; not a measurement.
{"reaction": "Ti(NMe2)4(NH2Me) → Ti(NMe2)4 + MeNH2", "what": "Loss of NH2Me from tetrakis(dimethylamido)(methylamine)titanium as a neutral molecule, in the gas", "ligands": {"NMe2": "dimethylamido", "NH2Me": "methylamine"}, "about": "Each species is calculated as one uncharged molecule in vacuum, in its lowest form found, whatever its form in a real solid, liquid or vapour. Molecules are chosen to fill series, and some have never been made.", "series": ["Loss of NH2Me from M(NMe2)4(NH2Me) as a neutral molecule, in the gas", "Loss of L from Ti(NMe2)4L as a neutral molecule, in the gas", "Loss of NH2Me from Ti(NH2Me)Z4 as a neutral molecule, in the gas"], "method": {"program": "The DFT code, in Gaussian basis sets, with all electrons and scalar relativity (X2C).", "structures": "Shapes, conformers and spins were searched with the learned potential OrbMol-v2. The lowest few of each spin were then relaxed in PBE0-D3(BJ), which also gave the harmonic vibrations. That used x2c-TZVPPall on C and H, and the energies' basis on other atoms.", "energies": "Single points on those structures, each with a search for lower electronic states, in x2c-TZVPPall (quadruple zeta from K on) with added diffuse functions, and with no counterpoise correction. Open shells are unrestricted, and so is a singlet where that lowers it. Each species has the spin that is lowest in ωB97M-V, which is the main method. ωB97M(2) is a double hybrid.", "CCSD(T)": "On restricted Hartree–Fock orbitals, in x2c-TZVPPall, plus MP2's change on going to x2c-QZVPPall with added diffuse functions. Hf to Hg instead have cc-pwCVTZ-PP and cc-pwCVQZ-PP, with core potentials. The valence is correlated, with any shells just under it, and the rest is frozen. It isn't extrapolated to a complete basis.", "thermal_terms": "An ideal gas at 1 bar, of rigid rotors with PBE0-D3(BJ)'s unscaled harmonic vibrations. The entropy of modes under about 100 cm⁻¹ is damped by Grimme's formula. Only one conformer counts, so entropies and free energies of floppy molecules are rough. All the methods share these terms, and the spin–orbit shift.", "charges_and_bond_orders": "Intrinsic charges and spin populations come from the DFT code's own form of intrinsic atomic orbitals, and bond orders are Wiberg–Mayer indices in similar orbitals.", "spin_orbit_coupling": "Only degenerate radicals' first-order lowering is counted, from their PBE0 orbitals, or for a free atom from the DFT code's built-in PBE atom."}, "check_against_measurements": "This reaction counts as unchecked, as the check had too few cases like it. On 25 measured binding enthalpies of neutral ligands (mostly CO on transition metals, and amines and ethers on group 13), ωB97M-V is off by a mean of 13 kJ/mol (12%), and misses the marks that were set beforehand.", "check_of_the_search": "Of 139 random reactions that were searched again, with 2.5 times the effort and other random starts, 0 of 263 species and 2 of 32 saddles came out over 4 kJ/mol lower. The largest fall in a barrier was 41 kJ/mol (13%). The reaction enthalpies moved by a mean of 0.1 kJ/mol (0.04%). That leaves out 1 whose repeat hadn't ended.", "products_less_reactants": {"enthalpy_at_298_K_kJ_per_mol": {"ωB97M-V": 23.4, "PBE0-D3(BJ)": 20.0, "r²SCAN-D4": 21.3, "ωB97M(2)": 25.5, "CCSD(T)": 28.5}, "agreement": "The 5 values agree on its sign. They span 8 kJ/mol, or 36% of ωB97M-V's.", "its_parts_kJ_per_mol": {"ωB97M-V electronic energy": 29.5, "spin–orbit shift": 0.0, "PBE0-D3(BJ) zero-point energy": -8.2, "heating to 298 K": 2.1}, "PBE0-D3(BJ)_entropy_at_298_K_J_per_mol_K": 171, "ωB97M-V_Gibbs_energy_at_1_bar_kJ_per_mol": {"298 K": -28, "500 K": -62, "700 K": -95}, "D3(BJ)_dispersion's_part_of_PBE0's_value_kJ_per_mol": 27.1}, "the_broken_bond_in_PBE0-D3(BJ)": {"ligand": "NH2Me", "distances_Å": {"Ti–N": 2.42}, "bond_order": 0.21, "relaxed_force_constant_N_per_m": 39, "ligand's_intrinsic_charge_e": 0.12, "ligand's_Bader_charge_e": 0.04, "electronic_energy_to_part_the_unrelaxed_fragments_kJ_per_mol": 72, "their_relaxation_afterwards_kJ_per_mol": {"the rest": -45, "the ligand": -1}}, "ceilings_on_the_rate": {"method": "A rough ceiling, as no path was searched: the equilibrium constant, times the rate at which the two products would rejoin if every collision of hard spheres 5 Å across did so, and at most kT/h. A barrier to rejoining, a change of spin or the need to line up makes the real rate lower, perhaps by powers of ten. It's the forward rate alone, in the high-pressure limit, so a small molecule at a reactor's pressure can be far slower, and a surface far faster. The rates aren't checked against measurements, and an error of 10 kJ/mol changes one 8-fold at 300 °C. The methods share their entropies, whose error can be tenfold too, and isn't in the spread.", "200 °C": "In every method it's at the cap that kT/h sets, 10^13.0 per s, so the energies don't limit it.", "300 °C": "In every method it's at the cap that kT/h sets, 10^13.1 per s, so the energies don't limit it.", "400 °C": "In every method it's at the cap that kT/h sets, 10^13.1 per s, so the energies don't limit it."}, "species": [{"species": "Ti(NMe2)4(NH2Me)", "name": "tetrakis(dimethylamido)(methylamine)titanium", "formula": "C9H29N5Ti", "spin": "singlet", "starts_relaxed": {"by the learned potential": 56, "by DFT, until clearly higher": 3}, "in_PBE0-D3(BJ)": {"bonds_to_the_centre": [{"ligand": "NMe2", "count": 1, "distances_Å": {"Ti–N": 1.92}, "bond_order": 0.95, "relaxed_force_constant_N_per_m": 267, "ligand's_intrinsic_charge_e": -0.34}, {"ligand": "NMe2", "count": 3, "distances_Å": {"Ti–N": 1.937}, "bond_order": 0.89, "relaxed_force_constant_N_per_m": 251, "ligand's_intrinsic_charge_e": -0.38}, {"ligand": "NH2Me", "count": 1, "distances_Å": {"Ti–N": 2.42}, "bond_order": 0.21, "relaxed_force_constant_N_per_m": 39, "ligand's_intrinsic_charge_e": 0.12}], "angles_degrees": {"N–Ti–N": [83, 84, 95, 96, 99, 115, 119, 122, 178]}, "centre's_charge_e": {"intrinsic": 1.33, "Bader": 2.15}, "dipole_moment_D": 3.25, "highest_filled_level_eV": -5.15, "orbital_gap_eV": 4.7, "zero_point_energy_kJ_per_mol": 1032.2, "entropy_at_298_K_J_per_mol_K": 677, "strongest_harmonic_infrared_bands_[cm⁻¹,km/mol]": [[992, 411], [2939, 468], [2951, 698], [2971, 222], [2980, 307]], "atoms_Å": "Ti 0.000 0.000 0.000; C -0.685 1.676 2.356; N 0.342 1.059 1.564; C 1.662 1.428 1.991; H -0.611 2.775 2.344; H -1.676 1.409 1.982; H -0.629 1.370 3.414; H 2.420 0.945 1.372; H 1.854 1.140 3.036; H 1.826 2.516 1.929; C 2.683 -0.859 -0.965; N 1.344 -1.251 -0.615; C 1.128 -2.645 -0.877; H 3.436 -1.360 -0.336; H 2.809 0.218 -0.853; H 2.921 -1.114 -2.010; H 0.081 -2.925 -0.735; H 1.740 -3.301 -0.235; H 1.382 -2.903 -1.917; C -2.667 0.927 -0.840; N -1.877 -0.214 -0.449; C -2.638 -1.422 -0.594; H -2.098 1.851 -0.739; H -3.572 1.021 -0.219; H -3.005 0.854 -1.885; H -3.478 -1.483 0.119; H -2.022 -2.313 -0.459; H -3.078 -1.501 -1.600; C 0.541 2.821 -1.033; N 0.438 1.407 -1.250; C 0.473 1.101 -2.656; H 0.518 3.052 0.031; H -0.284 3.373 -1.515; H 1.473 3.232 -1.453; H 1.402 1.460 -3.127; H 0.412 0.024 -2.821; H -0.362 1.572 -3.198; C 0.584 -1.990 2.546; N -0.514 -1.723 1.620; H 1.439 -2.364 1.983; H 0.882 -1.054 3.014; H 0.327 -2.713 3.326; H -0.862 -2.593 1.240; H -1.293 -1.301 2.111"}}, {"species": "Ti(NMe2)4", "name": "tetrakis(dimethylamido)titanium (TDMAT)", "formula": "C8H24N4Ti", "spin": "singlet", "starts_relaxed": {"by the learned potential": 32, "by DFT, until clearly higher": 1}, "in_PBE0-D3(BJ)": {"bonds_to_the_centre": [{"ligand": "NMe2", "count": 4, "distances_Å": {"Ti–N": 1.903}, "bond_order": 0.95, "relaxed_force_constant_N_per_m": 297, "ligand's_intrinsic_charge_e": -0.33}], "angles_degrees": {"N–Ti–N": [109, 110]}, "centre's_charge_e": {"intrinsic": 1.33, "Bader": 2.12}, "dipole_moment_D": 0.01, "highest_filled_level_eV": -5.78, "orbital_gap_eV": 5.34, "zero_point_energy_kJ_per_mol": 855.4, "entropy_at_298_K_J_per_mol_K": 607, "strongest_harmonic_infrared_bands_[cm⁻¹,km/mol]": [[601, 274], [993, 619], [1292, 217], [2964, 1028], [2997, 401]], "atoms_Å": "Ti 0.000 0.000 0.000; C -1.361 -0.550 -2.479; N -1.520 -0.034 -1.143; C -2.874 0.354 -0.856; H -2.006 -1.423 -2.659; H -1.615 0.203 -3.240; H -0.328 -0.861 -2.655; H -3.223 1.143 -1.538; H -2.958 0.728 0.165; H -3.569 -0.493 -0.962; C 0.162 -2.879 -0.083; N 0.926 -1.658 -0.118; C 2.335 -1.890 -0.283; H 0.453 -3.517 0.764; H -0.906 -2.666 0.014; H 0.300 -3.472 -0.999; H 2.879 -0.946 -0.318; H 2.549 -2.435 -1.215; H 2.746 -2.490 0.542; C 1.137 2.187 -1.745; N 1.159 1.412 -0.535; C 2.191 1.835 0.377; H 0.338 1.847 -2.404; H 2.087 2.108 -2.294; H 0.972 3.255 -1.540; H 2.161 1.245 1.298; H 3.194 1.717 -0.060; H 2.080 2.893 0.657; C -0.596 -0.659 2.886; N -0.565 0.277 1.796; C -0.994 1.596 2.184; H -0.255 -1.642 2.559; H 0.053 -0.338 3.715; H -1.610 -0.770 3.296; H -0.932 2.290 1.341; H -2.036 1.597 2.539; H -0.374 2.004 2.996"}}, {"species": "MeNH2", "name": "methylamine", "formula": "CH5N", "smiles": "CN", "spin": "singlet"}], "run_times": ["search over shapes, conformers and spins, with the learned potential OrbMol-v2, 3 runs (7 to 44 atoms): 12 to 1,131 s each on 4 vCPUs (AMD EPYC, Intel Xeon).", "PBE0-D3(BJ) relaxations and vibrations, in the DFT code, 2 runs (37 to 44 atoms): 271 to 1,436 s each on 16 vCPUs (AMD EPYC).", "single points in four functionals, with PBE0's charges and bond orders, in the DFT code, 2 runs (37 to 44 atoms): 185 to 571 s each on 16 vCPUs (AMD EPYC, Intel Xeon).", "PBE0-D3(BJ) relaxations and vibrations, in the DFT code (7 atoms): 18 s on 4 vCPUs (AMD EPYC).", "single points in four functionals, with PBE0's charges and bond orders, in the DFT code (7 atoms): 11 s on 4 vCPUs (AMD EPYC).", "CCSD(T) in a triple-zeta basis, and MP2 in a quadruple-zeta one, in the DFT code (44 atoms): 223 s on one H200.", "CCSD(T) in a triple-zeta basis, and MP2 in a quadruple-zeta one, in the DFT code (37 atoms): 105 s on one H100.", "CCSD(T) in a triple-zeta basis, and MP2 in a quadruple-zeta one, in the DFT code (7 atoms): 5 s on 4 vCPUs (AMD EPYC).", "PBE0-D3(BJ) single points of the two unrelaxed fragments, in the DFT code (37 atoms): 41 s on 16 vCPUs (AMD EPYC)."]}